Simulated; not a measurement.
{"title": "Zn in place of In, by its depth in InAs(111)B-2×2", "sort": "surface segregation", "process": "epitaxy on InAs from the vapour, or its doping, pretreatment or contamination", "equation": "Zn (deep) + In (shallow) → Zn (shallow) + In (deep)", "surface": "InAs(111)B-2×2: one As trimer and one rest atom in each 2×2 unit. It is clean.", "series": [{"series": "surface segregation, as the crystal changes (dopant: Zn; its sublattice: cation sites; face: (111)B-2×2; cover: none)", "what_changes": "the crystal", "here": "InAs"}, {"series": "surface segregation, as the face changes (dopant: Zn; its sublattice: cation sites; crystal: InAs; cover: none)", "what_changes": "the face", "here": "(111)B-2×2"}, {"series": "surface segregation, as the dopant changes (its sublattice: cation sites; crystal: InAs; face: (111)B-2×2; cover: none)", "what_changes": "the dopant", "here": "Zn"}], "method": {"slab": "The slab has 10 atomic layers, and was built at the bulk's r²SCAN+rVV10 lattice constants. Its lowest two layers are held, as is the underside's ending of H on three dangling bonds in four and AsH₃ on the fourth. The top's reconstruction and cover were chosen, and weren't tested against others. The dopant was relaxed from the lattice's sites. No other form, such as an interstitial, was searched for. For this record DFT relaxed all but the 45 held atoms of the slab's 150 (In₅₉ZnAs₇₂H₁₈), in a periodic cell of 14.90 by 14.90 Å at 60° (1.92 nm²) that is 32.5 Å high.", "dft": "Plane-wave PAW DFT in our DFT code, with a cutoff of 510 eV (around which the plane waves fade out), a 2×2 mesh of k-points shifted from Γ by 0.5 and 0.5 of a step, Gaussian smearing of 0.02 eV and a dipole correction. Structures were converged on r²SCAN+rVV10's own forces, to 0.03 eV/Å unless a doubt says otherwise, by our optimiser, in which a learned potential only chooses the next point. Each energy is then a single point with a search for lower electronic states, magnetic ones included. The values in HSE06-D3(BJ), rev-vdW-DF2 and RPBE are such single points on r²SCAN+rVV10's structures, and not those methods' own minima or saddles. RPBE has no dispersion term, so can put a state that dispersion binds, as it does a large adsorbed molecule, far too high.", "search": "Each slab was relaxed by DFT from the built lattice, with no search for rebuilt forms, so a lower form may exist."}, "known_errors": ["This sort of step missed our check against measurements. Against 6 measured segregation enthalpies on Si(001) and Ge(001), r²SCAN+rVV10 was off by 0.29 eV on average (53% of their mean size), and too low in 4. On the same structures the error was 0.30 eV (53%) in HSE06-D3(BJ), 0.26 eV (47%) in rev-vdW-DF2, 0.28 eV (51%) in RPBE. Of 9 differences over 0.3 eV between those cases, r²SCAN+rVV10 had the right sign in 8, and was off by 0.39 eV (72%) on average. The references are all one laboratory's, from growth that may not have reached equilibrium, and no compound was checked.", "On our structures, mostly of non-metals, VASP's single points repeated 133 of r²SCAN+rVV10's barriers to 0.008 eV on average (1% of their mean size), and 159 reaction energies to 0.012 eV (1%). A finer k-mesh moved such values by under 0.01 eV on average (under 1%), and by 0.17 eV at most.", "Segregation energies can depend more on the k-mesh than that average, where the dopant gives a carrier. A dopant can also give its carrier to the surface's own states, and its energy then needn't have levelled off by the deep reference's layer.", "Energies are electronic ones, extrapolated to no smearing, with no zero-point, thermal or entropy terms and no spin–orbit coupling. They hold for this slab and coverage, and the slab's size wasn't varied for this case."], "values": [{"quantity": "segregation energy to the second atomic layer", "definition": "The neutral slab's energy with the Zn atom there, less that with it in the sixth atomic layer, so it's negative where the shallower site is favoured. There is one Zn atom to 192 Å² of the face, so neither state is the dilute bulk's. Where a layer has several such sites, the lowest counts.", "eV": {"r²SCAN+rVV10": 0.05, "HSE06-D3(BJ)": 0.05, "rev-vdW-DF2": 0.09, "RPBE": 0.06}, "agreement": "The slab's 3 methods with dispersion agree on the sign, and span 0.04 eV. RPBE, without dispersion, has the same sign as r²SCAN+rVV10."}, {"quantity": "segregation energy to the fourth atomic layer", "definition": "As for the value before, at this site.", "eV": {"r²SCAN+rVV10": 0.05, "HSE06-D3(BJ)": 0.04, "rev-vdW-DF2": 0.05, "RPBE": 0.04}, "agreement": "The slab's 3 methods with dispersion agree on the sign, and span 0.01 eV. RPBE, without dispersion, has the same sign as r²SCAN+rVV10."}], "notes": ["In HSE06-D3(BJ) the total moment of 3 of the states doesn't fit the number of electrons, since levels are partly filled over the k-points. A state with a gap may lie lower in that method."], "states": {"about": "All of these are r²SCAN+rVV10's, unless a key names another method. An atom's number is its place in the cell, and a bonded neighbour is any atom within about 1.3 times the sum of the covalent radii, which at a saddle can be a mere contact. Bader's charges are left out where their basins were doubtful, and on a slab with covalent bonds between like atoms, where their signs can mislead. Löwdin's are on another scale, and are too positive by the electrons that their orbitals miss, as their mean shows. A slab's gap and edges are those of the whole thin slab at its k-points, surface states and underside included, so they aren't the material's own. Those points omit Γ, so they can overstate even the slab's gap, and serve only to compare states. The dipole is the whole cell's, and is positive where its positive end is on top.", "each": [{"state": "Zn in the second atomic layer", "formula": "In₅₉ZnAs₇₂H₁₈", "forms_relaxed_by_dft": 2, "bonded_neighbours_Å": {"Zn18": "As30 2.36, As4 2.46, As6 2.46, As7 2.46"}, "loewdin_charges_e": {"Zn18": 1.24, "mean of all atoms": 0.02}, "gap_eV": {"r²SCAN+rVV10": 0.0, "HSE06-D3(BJ)": 0.0}, "dipole_e_Å": -1.84, "positions_Å": "As4 8.83 2.38 23.80; As6 12.15 4.30 23.80; As7 8.83 6.21 23.80; Zn18 9.94 4.29 22.72; As30 9.93 4.30 20.35"}, {"state": "Zn in the fourth atomic layer", "formula": "In₅₉ZnAs₇₂H₁₈", "forms_relaxed_by_dft": 2, "bonded_neighbours_Å": {"Zn41": "As53 2.46, As30 2.47, As27 2.48, As31 2.49"}, "loewdin_charges_e": {"Zn41": 1.25, "mean of all atoms": 0.02}, "gap_eV": {"r²SCAN+rVV10": 0.0, "HSE06-D3(BJ)": 0.0}, "dipole_e_Å": -1.72, "positions_Å": "As27 6.28 2.29 20.62; As30 9.79 4.30 20.10; As31 6.29 6.31 20.62; Zn41 7.37 4.29 19.64; As53 7.40 4.30 17.18"}, {"state": "Zn in the sixth atomic layer", "formula": "In₅₉ZnAs₇₂H₁₈", "forms_relaxed_by_dft": 2, "bonded_neighbours_Å": {"Zn65": "As77 2.43, As53 2.45, As51 2.45, As55 2.47"}, "loewdin_charges_e": {"Zn65": 1.25, "mean of all atoms": 0.02}, "gap_eV": {"r²SCAN+rVV10": 0.0, "HSE06-D3(BJ)": 0.0}, "dipole_e_Å": -1.61, "positions_Å": "As51 3.82 2.31 16.94; As53 7.26 4.30 16.95; As55 3.83 6.29 16.94; Zn65 4.98 4.29 16.06; As77 4.96 4.30 13.63"}]}, "run_times": ["r²SCAN+rVV10 relaxation in our DFT code, with the learned potential PET-MAD choosing the steps, 6 runs (150 atoms): 517 to 789 s each on 60 vCPUs (AMD EPYC).", "r²SCAN+rVV10 single point in our DFT code, with a search for lower electronic states, 6 runs (150 atoms): 263 to 389 s each on 60 vCPUs (AMD EPYC).", "rev-vdW-DF2 single point in our DFT code, with a search for lower electronic states, 3 runs (150 atoms): 140 to 243 s each on 60 vCPUs (AMD EPYC).", "RPBE single point in our DFT code, with a search for lower electronic states, 3 runs (150 atoms): 164 to 286 s each on 60 vCPUs (AMD EPYC, Intel Xeon).", "HSE06-D3(BJ) single point in our DFT code, with a search for lower electronic states, 3 runs (150 atoms): 69 to 75 s each on one H100."]}